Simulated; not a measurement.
{"series": "on several surfaces: SiH₂(NHtBu)₂ binds at X–H and loses NHtBu as tBuNH₂", "what_changes": "the surface", "about": "These values are gathered from the members' own records, and the series may have further members that aren't given here. A pair of members is compared in the methods that have both. The methods disagree on it if two put it in opposite orders, each by more than any stated margin, and it's otherwise too close to tell if one is within that margin. Signs are counted likewise. A percentage is null where the mean size is within the margin. Agreement between methods doesn't show that they're right.", "quantities": [{"quantity": "the barrier from the lowest earlier minimum on the surface to the saddle, in eV", "methods_and_checks": [{"for": ["amorphous SiO₂ with 4.1 OH per nm²", "α-cristobalite SiO₂(101) with 4.9 single silanols per nm²", "β-Si₃N₄(0001) with 6.0 NH₂ and 6.0 NH per nm²"], "about": "Plane-wave PAW DFT on slabs in the DFT code, with no zero-point terms. A learned potential proposed the structures, r²SCAN+rVV10 converged them, and any other method is a single point on those. This sort of step missed our check against measurements. Against 4 measured apparent activation energies, of silanes with silica's OH and of water with Al–CH₃, with zero-point terms added, r²SCAN+rVV10 was off by 0.27 eV on average (31% of their mean size), and too low in 2. On the same structures the error was 0.26 eV (30%) in HSE06-D3(BJ), 0.28 eV (33%) in rev-vdW-DF2, 0.48 eV (56%) in RPBE. Of 5 differences over 0.3 eV between those cases, r²SCAN+rVV10 had the right sign in 3, and was off by 0.45 eV (55%) on average. One reference was measured in supercritical CO₂, and one is our slope through two measured rates. No barrier of a metal precursor, or on a nitride, was checked. As a rough test of energies, one molecule's ligand exchanges in r²SCAN+rVV10 released this share of a whole cycle's measured heat, which includes the film's condensation: 72% for Al₂O₃. RPBE has no dispersion term, so can put a state that dispersion binds, as it does a large adsorbed molecule, far too high. The methods' agreement is therefore also counted without it. A value “on a cluster” is a hybrid's on the slab, corrected to the named method on a cluster that is cut from it, and so isn't independent of that hybrid's."}, {"for": ["hydroxylated α-Al₂O₃(0001), with 15.3 bridging OH per nm²"], "about": "Plane-wave PAW DFT on slabs in the DFT code, with no zero-point terms. A learned potential proposed the structures, r²SCAN+rVV10 converged them, and any other method is a single point on those. This sort of step missed our check against measurements. Against 4 measured apparent activation energies, of silanes with silica's OH and of water with Al–CH₃, with zero-point terms added, r²SCAN+rVV10 was off by 0.27 eV on average (31% of their mean size), and too low in 2. On the same structures the error was 0.26 eV (30%) in HSE06-D3(BJ), 0.28 eV (33%) in rev-vdW-DF2, 0.48 eV (56%) in RPBE. Of 5 differences over 0.3 eV between those cases, r²SCAN+rVV10 had the right sign in 3, and was off by 0.45 eV (55%) on average. One reference was measured in supercritical CO₂, and one is our slope through two measured rates. No barrier of a metal precursor, or on a nitride, was checked. As a rough test of energies, one molecule's ligand exchanges in r²SCAN+rVV10 released this share of a whole cycle's measured heat, which includes the film's condensation: 72% for Al₂O₃. RPBE has no dispersion term, so can put a state that dispersion binds, as it does a large adsorbed molecule, far too high. The methods' agreement is therefore also counted without it."}], "members": [{"member": "amorphous SiO₂ with 4.1 OH per nm²", "note": "It lies at whichever site of one amorphous patch its own search chose, so a difference from another member can be that of their sites.", "r²SCAN+rVV10": 0.38, "CCSD(T) on a cluster": 0.45, "HSE06-D3(BJ)": 0.44, "rev-vdW-DF2": 0.3, "RPBE": 0.33, "ωB97M-V": 0.44}, {"member": "hydroxylated α-Al₂O₃(0001), with 15.3 bridging OH per nm²", "note": "Its own record lists a doubt.", "r²SCAN+rVV10": 1.01, "HSE06-D3(BJ)": 0.99, "rev-vdW-DF2": 0.91, "RPBE": 1.25, "ωB97M-V": 1.17}, {"member": "α-cristobalite SiO₂(101) with 4.9 single silanols per nm²", "r²SCAN+rVV10": 0.38, "CCSD(T) on a cluster": 0.41, "HSE06-D3(BJ)": 0.39, "rev-vdW-DF2": 0.33, "RPBE": 0.49, "ωB97M-V": 0.39}, {"member": "β-Si₃N₄(0001) with 6.0 NH₂ and 6.0 NH per nm²", "r²SCAN+rVV10": 1.44, "CCSD(T) on a cluster": 1.6, "HSE06-D3(BJ)": 1.41, "rev-vdW-DF2": 1.4, "RPBE": 1.76, "ωB97M-V": 1.63}], "agreement": {"margin": 0.03, "all methods but CCSD(T) on a cluster and RPBE": {"on_each_member's_sign": {"agree": 4, "disagree": 0}, "on_each_pair's_order": {"agree": 5, "disagree": 0, "too_close_to_tell": 1}}, "all methods": {"on_each_member's_sign": {"agree": 4, "disagree": 0}, "on_each_pair's_order": {"agree": 5, "disagree": 1}}, "HSE06-D3(BJ) against r²SCAN+rVV10": {"on_each_member's_sign": {"agree": 4, "disagree": 0}, "on_each_pair's_order": {"agree": 5, "disagree": 0, "too_close_to_tell": 1}, "mean_difference": 0.005, "mean_absolute_difference_as_percent_of_the_mean_size": 3.7, "mean_absolute_difference_in_changes_between_members_as_percent_of_their_mean_size": 7.9}, "rev-vdW-DF2 against r²SCAN+rVV10": {"on_each_member's_sign": {"agree": 4, "disagree": 0}, "on_each_pair's_order": {"agree": 5, "disagree": 0, "too_close_to_tell": 1}, "mean_difference": -0.0675, "mean_absolute_difference_as_percent_of_the_mean_size": 8.4, "mean_absolute_difference_in_changes_between_members_as_percent_of_their_mean_size": 5.5}, "ωB97M-V against r²SCAN+rVV10": {"on_each_member's_sign": {"agree": 4, "disagree": 0}, "on_each_pair's_order": {"agree": 5, "disagree": 0, "too_close_to_tell": 1}, "mean_difference": 0.105, "mean_absolute_difference_as_percent_of_the_mean_size": 13.1, "mean_absolute_difference_in_changes_between_members_as_percent_of_their_mean_size": 16.8}, "RPBE against r²SCAN+rVV10": {"on_each_member's_sign": {"agree": 4, "disagree": 0}, "on_each_pair's_order": {"agree": 5, "disagree": 0, "too_close_to_tell": 1}, "mean_difference": 0.155, "mean_absolute_difference_as_percent_of_the_mean_size": 22.4, "mean_absolute_difference_in_changes_between_members_as_percent_of_their_mean_size": 32.5}, "CCSD(T) on a cluster against r²SCAN+rVV10": {"on_each_member's_sign": {"agree": 3, "disagree": 0}, "on_each_pair's_order": {"agree": 2, "disagree": 0, "too_close_to_tell": 1}, "mean_difference": 0.0867, "mean_absolute_difference_as_percent_of_the_mean_size": 11.8, "mean_absolute_difference_in_changes_between_members_as_percent_of_their_mean_size": 12.3}}}, {"quantity": "the largest rise on the whole way from the reactants to the products, any desorption included, in eV", "methods_and_checks": [{"for": ["amorphous SiO₂ with 4.1 OH per nm²", "α-cristobalite SiO₂(101) with 4.9 single silanols per nm²", "β-Si₃N₄(0001) with 6.0 NH₂ and 6.0 NH per nm²"], "about": "Plane-wave PAW DFT on slabs in the DFT code, with no zero-point terms. A learned potential proposed the structures, r²SCAN+rVV10 converged them, and any other method is a single point on those. This sort of step missed our check against measurements. Against 4 measured apparent activation energies, of silanes with silica's OH and of water with Al–CH₃, with zero-point terms added, r²SCAN+rVV10 was off by 0.27 eV on average (31% of their mean size), and too low in 2. On the same structures the error was 0.26 eV (30%) in HSE06-D3(BJ), 0.28 eV (33%) in rev-vdW-DF2, 0.48 eV (56%) in RPBE. Of 5 differences over 0.3 eV between those cases, r²SCAN+rVV10 had the right sign in 3, and was off by 0.45 eV (55%) on average. One reference was measured in supercritical CO₂, and one is our slope through two measured rates. No barrier of a metal precursor, or on a nitride, was checked. As a rough test of energies, one molecule's ligand exchanges in r²SCAN+rVV10 released this share of a whole cycle's measured heat, which includes the film's condensation: 72% for Al₂O₃. RPBE has no dispersion term, so can put a state that dispersion binds, as it does a large adsorbed molecule, far too high. The methods' agreement is therefore also counted without it. A value “on a cluster” is a hybrid's on the slab, corrected to the named method on a cluster that is cut from it, and so isn't independent of that hybrid's."}, {"for": ["hydroxylated α-Al₂O₃(0001), with 15.3 bridging OH per nm²"], "about": "Plane-wave PAW DFT on slabs in the DFT code, with no zero-point terms. A learned potential proposed the structures, r²SCAN+rVV10 converged them, and any other method is a single point on those. This sort of step missed our check against measurements. Against 4 measured apparent activation energies, of silanes with silica's OH and of water with Al–CH₃, with zero-point terms added, r²SCAN+rVV10 was off by 0.27 eV on average (31% of their mean size), and too low in 2. On the same structures the error was 0.26 eV (30%) in HSE06-D3(BJ), 0.28 eV (33%) in rev-vdW-DF2, 0.48 eV (56%) in RPBE. Of 5 differences over 0.3 eV between those cases, r²SCAN+rVV10 had the right sign in 3, and was off by 0.45 eV (55%) on average. One reference was measured in supercritical CO₂, and one is our slope through two measured rates. No barrier of a metal precursor, or on a nitride, was checked. As a rough test of energies, one molecule's ligand exchanges in r²SCAN+rVV10 released this share of a whole cycle's measured heat, which includes the film's condensation: 72% for Al₂O₃. RPBE has no dispersion term, so can put a state that dispersion binds, as it does a large adsorbed molecule, far too high. The methods' agreement is therefore also counted without it."}], "members": [{"member": "amorphous SiO₂ with 4.1 OH per nm²", "note": "It lies at whichever site of one amorphous patch its own search chose, so a difference from another member can be that of their sites.", "r²SCAN+rVV10": 0.54, "CCSD(T) on a cluster": 0.58, "HSE06-D3(BJ)": 0.59, "rev-vdW-DF2": 0.48, "RPBE": 0.33, "ωB97M-V": 0.61}, {"member": "hydroxylated α-Al₂O₃(0001), with 15.3 bridging OH per nm²", "note": "Its own record lists a doubt.", "r²SCAN+rVV10": 1.01, "HSE06-D3(BJ)": 0.99, "rev-vdW-DF2": 0.91, "RPBE": 1.69, "ωB97M-V": 1.17}, {"member": "α-cristobalite SiO₂(101) with 4.9 single silanols per nm²", "r²SCAN+rVV10": 0.49, "CCSD(T) on a cluster": 0.52, "HSE06-D3(BJ)": 0.52, "rev-vdW-DF2": 0.44, "RPBE": 0.51, "ωB97M-V": 0.52}, {"member": "β-Si₃N₄(0001) with 6.0 NH₂ and 6.0 NH per nm²", "r²SCAN+rVV10": 1.44, "CCSD(T) on a cluster": 1.6, "HSE06-D3(BJ)": 1.41, "rev-vdW-DF2": 1.4, "RPBE": 2.08, "ωB97M-V": 1.63}], "agreement": {"margin": 0.03, "all methods but CCSD(T) on a cluster and RPBE": {"on_each_member's_sign": {"agree": 4, "disagree": 0}, "on_each_pair's_order": {"agree": 6, "disagree": 0}}, "all methods": {"on_each_member's_sign": {"agree": 4, "disagree": 0}, "on_each_pair's_order": {"agree": 5, "disagree": 1}}, "HSE06-D3(BJ) against r²SCAN+rVV10": {"on_each_member's_sign": {"agree": 4, "disagree": 0}, "on_each_pair's_order": {"agree": 6, "disagree": 0}, "mean_difference": 0.0075, "mean_absolute_difference_as_percent_of_the_mean_size": 3.7, "mean_absolute_difference_in_changes_between_members_as_percent_of_their_mean_size": 8.7}, "rev-vdW-DF2 against r²SCAN+rVV10": {"on_each_member's_sign": {"agree": 4, "disagree": 0}, "on_each_pair's_order": {"agree": 6, "disagree": 0}, "mean_difference": -0.0625, "mean_absolute_difference_as_percent_of_the_mean_size": 7.2, "mean_absolute_difference_in_changes_between_members_as_percent_of_their_mean_size": 5.7}, "ωB97M-V against r²SCAN+rVV10": {"on_each_member's_sign": {"agree": 4, "disagree": 0}, "on_each_pair's_order": {"agree": 6, "disagree": 0}, "mean_difference": 0.112, "mean_absolute_difference_as_percent_of_the_mean_size": 12.9, "mean_absolute_difference_in_changes_between_members_as_percent_of_their_mean_size": 17.2}, "RPBE against r²SCAN+rVV10": {"on_each_member's_sign": {"agree": 4, "disagree": 0}, "on_each_pair's_order": {"agree": 5, "disagree": 1}, "mean_difference": 0.283, "mean_absolute_difference_as_percent_of_the_mean_size": 44.5, "mean_absolute_difference_in_changes_between_members_as_percent_of_their_mean_size": 99.1}, "CCSD(T) on a cluster against r²SCAN+rVV10": {"on_each_member's_sign": {"agree": 3, "disagree": 0}, "on_each_pair's_order": {"agree": 3, "disagree": 0}, "mean_difference": 0.0767, "mean_absolute_difference_as_percent_of_the_mean_size": 9.3, "mean_absolute_difference_in_changes_between_members_as_percent_of_their_mean_size": 13.7}}}, {"quantity": "the saddle's energy from the gas, in eV", "methods_and_checks": [{"for": ["amorphous SiO₂ with 4.1 OH per nm²", "α-cristobalite SiO₂(101) with 4.9 single silanols per nm²", "β-Si₃N₄(0001) with 6.0 NH₂ and 6.0 NH per nm²"], "about": "Plane-wave PAW DFT on slabs in the DFT code, with no zero-point terms. A learned potential proposed the structures, r²SCAN+rVV10 converged them, and any other method is a single point on those. This sort of step missed our check against measurements. Against 4 measured apparent activation energies, of silanes with silica's OH and of water with Al–CH₃, with zero-point terms added, r²SCAN+rVV10 was off by 0.27 eV on average (31% of their mean size), and too low in 2. On the same structures the error was 0.26 eV (30%) in HSE06-D3(BJ), 0.28 eV (33%) in rev-vdW-DF2, 0.48 eV (56%) in RPBE. Of 5 differences over 0.3 eV between those cases, r²SCAN+rVV10 had the right sign in 3, and was off by 0.45 eV (55%) on average. One reference was measured in supercritical CO₂, and one is our slope through two measured rates. No barrier of a metal precursor, or on a nitride, was checked. As a rough test of energies, one molecule's ligand exchanges in r²SCAN+rVV10 released this share of a whole cycle's measured heat, which includes the film's condensation: 72% for Al₂O₃. RPBE has no dispersion term, so can put a state that dispersion binds, as it does a large adsorbed molecule, far too high. The methods' agreement is therefore also counted without it. A value “on a cluster” is a hybrid's on the slab, corrected to the named method on a cluster that is cut from it, and so isn't independent of that hybrid's."}, {"for": ["hydroxylated α-Al₂O₃(0001), with 15.3 bridging OH per nm²"], "about": "Plane-wave PAW DFT on slabs in the DFT code, with no zero-point terms. A learned potential proposed the structures, r²SCAN+rVV10 converged them, and any other method is a single point on those. This sort of step missed our check against measurements. Against 4 measured apparent activation energies, of silanes with silica's OH and of water with Al–CH₃, with zero-point terms added, r²SCAN+rVV10 was off by 0.27 eV on average (31% of their mean size), and too low in 2. On the same structures the error was 0.26 eV (30%) in HSE06-D3(BJ), 0.28 eV (33%) in rev-vdW-DF2, 0.48 eV (56%) in RPBE. Of 5 differences over 0.3 eV between those cases, r²SCAN+rVV10 had the right sign in 3, and was off by 0.45 eV (55%) on average. One reference was measured in supercritical CO₂, and one is our slope through two measured rates. No barrier of a metal precursor, or on a nitride, was checked. As a rough test of energies, one molecule's ligand exchanges in r²SCAN+rVV10 released this share of a whole cycle's measured heat, which includes the film's condensation: 72% for Al₂O₃. RPBE has no dispersion term, so can put a state that dispersion binds, as it does a large adsorbed molecule, far too high. The methods' agreement is therefore also counted without it."}], "members": [{"member": "amorphous SiO₂ with 4.1 OH per nm²", "note": "It lies at whichever site of one amorphous patch its own search chose, so a difference from another member can be that of their sites.", "r²SCAN+rVV10": -0.85, "CCSD(T) on a cluster": -0.82, "HSE06-D3(BJ)": -0.93, "rev-vdW-DF2": -0.86, "RPBE": 0.19, "ωB97M-V": -0.82}, {"member": "hydroxylated α-Al₂O₃(0001), with 15.3 bridging OH per nm²", "note": "Its own record lists a doubt.", "r²SCAN+rVV10": -0.08, "HSE06-D3(BJ)": -0.22, "rev-vdW-DF2": -0.05, "RPBE": 1.69, "ωB97M-V": 0.01}, {"member": "α-cristobalite SiO₂(101) with 4.9 single silanols per nm²", "r²SCAN+rVV10": -0.78, "CCSD(T) on a cluster": -0.72, "HSE06-D3(BJ)": -0.82, "rev-vdW-DF2": -0.76, "RPBE": 0.51, "ωB97M-V": -0.73}, {"member": "β-Si₃N₄(0001) with 6.0 NH₂ and 6.0 NH per nm²", "r²SCAN+rVV10": 0.75, "CCSD(T) on a cluster": 0.86, "HSE06-D3(BJ)": 0.66, "rev-vdW-DF2": 0.81, "RPBE": 2.08, "ωB97M-V": 0.88}], "agreement": {"margin": 0.03, "all methods but CCSD(T) on a cluster and RPBE": {"on_each_member's_sign": {"agree": 3, "disagree": 0, "too_close_to_tell": 1}, "on_each_pair's_order": {"agree": 6, "disagree": 0}}, "all methods": {"on_each_member's_sign": {"agree": 1, "disagree": 3}, "on_each_pair's_order": {"agree": 6, "disagree": 0}}, "HSE06-D3(BJ) against r²SCAN+rVV10": {"on_each_member's_sign": {"agree": 4, "disagree": 0}, "on_each_pair's_order": {"agree": 6, "disagree": 0}, "mean_difference": -0.0875, "mean_absolute_difference_as_percent_of_the_mean_size": 14.2, "mean_absolute_difference_in_changes_between_members_as_percent_of_their_mean_size": 5.6}, "rev-vdW-DF2 against r²SCAN+rVV10": {"on_each_member's_sign": {"agree": 4, "disagree": 0}, "on_each_pair's_order": {"agree": 6, "disagree": 0}, "mean_difference": 0.025, "mean_absolute_difference_as_percent_of_the_mean_size": 4.9, "mean_absolute_difference_in_changes_between_members_as_percent_of_their_mean_size": 4.0}, "ωB97M-V against r²SCAN+rVV10": {"on_each_member's_sign": {"agree": 3, "disagree": 0, "too_close_to_tell": 1}, "on_each_pair's_order": {"agree": 6, "disagree": 0}, "mean_difference": 0.075, "mean_absolute_difference_as_percent_of_the_mean_size": 12.2, "mean_absolute_difference_in_changes_between_members_as_percent_of_their_mean_size": 6.2}, "RPBE against r²SCAN+rVV10": {"on_each_member's_sign": {"agree": 1, "disagree": 3}, "on_each_pair's_order": {"agree": 6, "disagree": 0}, "mean_difference": 1.36, "mean_absolute_difference_as_percent_of_the_mean_size": 220.7, "mean_absolute_difference_in_changes_between_members_as_percent_of_their_mean_size": 40.5}, "CCSD(T) on a cluster against r²SCAN+rVV10": {"on_each_member's_sign": {"agree": 3, "disagree": 0}, "on_each_pair's_order": {"agree": 3, "disagree": 0}, "mean_difference": 0.0667, "mean_absolute_difference_as_percent_of_the_mean_size": 8.4, "mean_absolute_difference_in_changes_between_members_as_percent_of_their_mean_size": 5.0}}}, {"quantity": "the adsorption energy, in eV", "methods_and_checks": [{"for": ["amorphous SiO₂ with 4.1 OH per nm²", "α-cristobalite SiO₂(101) with 4.9 single silanols per nm²", "β-Si₃N₄(0001) with 6.0 NH₂ and 6.0 NH per nm²"], "about": "Plane-wave PAW DFT on slabs in the DFT code, with no zero-point terms. A learned potential proposed the structures, r²SCAN+rVV10 converged them, and any other method is a single point on those. This sort of step missed our check against measurements. Against 4 measured apparent activation energies, of silanes with silica's OH and of water with Al–CH₃, with zero-point terms added, r²SCAN+rVV10 was off by 0.27 eV on average (31% of their mean size), and too low in 2. On the same structures the error was 0.26 eV (30%) in HSE06-D3(BJ), 0.28 eV (33%) in rev-vdW-DF2, 0.48 eV (56%) in RPBE. Of 5 differences over 0.3 eV between those cases, r²SCAN+rVV10 had the right sign in 3, and was off by 0.45 eV (55%) on average. One reference was measured in supercritical CO₂, and one is our slope through two measured rates. No barrier of a metal precursor, or on a nitride, was checked. As a rough test of energies, one molecule's ligand exchanges in r²SCAN+rVV10 released this share of a whole cycle's measured heat, which includes the film's condensation: 72% for Al₂O₃. RPBE has no dispersion term, so can put a state that dispersion binds, as it does a large adsorbed molecule, far too high. The methods' agreement is therefore also counted without it. A value “on a cluster” is a hybrid's on the slab, corrected to the named method on a cluster that is cut from it, and so isn't independent of that hybrid's."}, {"for": ["hydroxylated α-Al₂O₃(0001), with 15.3 bridging OH per nm²"], "about": "Plane-wave PAW DFT on slabs in the DFT code, with no zero-point terms. A learned potential proposed the structures, r²SCAN+rVV10 converged them, and any other method is a single point on those. This sort of step missed our check against measurements. Against 4 measured apparent activation energies, of silanes with silica's OH and of water with Al–CH₃, with zero-point terms added, r²SCAN+rVV10 was off by 0.27 eV on average (31% of their mean size), and too low in 2. On the same structures the error was 0.26 eV (30%) in HSE06-D3(BJ), 0.28 eV (33%) in rev-vdW-DF2, 0.48 eV (56%) in RPBE. Of 5 differences over 0.3 eV between those cases, r²SCAN+rVV10 had the right sign in 3, and was off by 0.45 eV (55%) on average. One reference was measured in supercritical CO₂, and one is our slope through two measured rates. No barrier of a metal precursor, or on a nitride, was checked. As a rough test of energies, one molecule's ligand exchanges in r²SCAN+rVV10 released this share of a whole cycle's measured heat, which includes the film's condensation: 72% for Al₂O₃. RPBE has no dispersion term, so can put a state that dispersion binds, as it does a large adsorbed molecule, far too high. The methods' agreement is therefore also counted without it."}], "members": [{"member": "amorphous SiO₂ with 4.1 OH per nm²", "note": "It lies at whichever site of one amorphous patch its own search chose, so a difference from another member can be that of their sites.", "r²SCAN+rVV10": -1.23, "CCSD(T) on a cluster": -1.27, "HSE06-D3(BJ)": -1.38, "rev-vdW-DF2": -1.16, "RPBE": 0.27, "ωB97M-V": -1.26}, {"member": "hydroxylated α-Al₂O₃(0001), with 15.3 bridging OH per nm²", "note": "Its own record lists a doubt.", "r²SCAN+rVV10": -1.09, "HSE06-D3(BJ)": -1.21, "rev-vdW-DF2": -0.96, "RPBE": 0.43, "ωB97M-V": -1.16}, {"member": "α-cristobalite SiO₂(101) with 4.9 single silanols per nm²", "r²SCAN+rVV10": -1.15, "CCSD(T) on a cluster": -1.13, "HSE06-D3(BJ)": -1.2, "rev-vdW-DF2": -1.09, "RPBE": 0.02, "ωB97M-V": -1.12}, {"member": "β-Si₃N₄(0001) with 6.0 NH₂ and 6.0 NH per nm²", "r²SCAN+rVV10": -0.69, "CCSD(T) on a cluster": -0.74, "HSE06-D3(BJ)": -0.76, "rev-vdW-DF2": -0.59, "RPBE": 0.33, "ωB97M-V": -0.74}], "agreement": {"margin": 0.03, "all methods but CCSD(T) on a cluster and RPBE": {"on_each_member's_sign": {"agree": 4, "disagree": 0}, "on_each_pair's_order": {"agree": 5, "disagree": 1}}, "all methods": {"on_each_member's_sign": {"agree": 0, "disagree": 3, "too_close_to_tell": 1}, "on_each_pair's_order": {"agree": 3, "disagree": 3}}, "HSE06-D3(BJ) against r²SCAN+rVV10": {"on_each_member's_sign": {"agree": 4, "disagree": 0}, "on_each_pair's_order": {"agree": 5, "disagree": 0, "too_close_to_tell": 1}, "mean_difference": -0.0975, "mean_absolute_difference_as_percent_of_the_mean_size": 9.4, "mean_absolute_difference_in_changes_between_members_as_percent_of_their_mean_size": 20.8}, "rev-vdW-DF2 against r²SCAN+rVV10": {"on_each_member's_sign": {"agree": 4, "disagree": 0}, "on_each_pair's_order": {"agree": 6, "disagree": 0}, "mean_difference": 0.09, "mean_absolute_difference_as_percent_of_the_mean_size": 8.7, "mean_absolute_difference_in_changes_between_members_as_percent_of_their_mean_size": 14.3}, "ωB97M-V against r²SCAN+rVV10": {"on_each_member's_sign": {"agree": 4, "disagree": 0}, "on_each_pair's_order": {"agree": 5, "disagree": 1}, "mean_difference": -0.03, "mean_absolute_difference_as_percent_of_the_mean_size": 4.3, "mean_absolute_difference_in_changes_between_members_as_percent_of_their_mean_size": 19.0}, "RPBE against r²SCAN+rVV10": {"on_each_member's_sign": {"agree": 0, "disagree": 3, "too_close_to_tell": 1}, "on_each_pair's_order": {"agree": 4, "disagree": 2}, "mean_difference": 1.3, "mean_absolute_difference_as_percent_of_the_mean_size": 125.2, "mean_absolute_difference_in_changes_between_members_as_percent_of_their_mean_size": 108.9}, "CCSD(T) on a cluster against r²SCAN+rVV10": {"on_each_member's_sign": {"agree": 3, "disagree": 0}, "on_each_pair's_order": {"agree": 3, "disagree": 0}, "mean_difference": -0.0233, "mean_absolute_difference_as_percent_of_the_mean_size": 3.6, "mean_absolute_difference_in_changes_between_members_as_percent_of_their_mean_size": 13.0}}}, {"quantity": "the reaction energy, in eV", "methods_and_checks": [{"for": ["amorphous SiO₂ with 4.1 OH per nm²", "α-cristobalite SiO₂(101) with 4.9 single silanols per nm²", "β-Si₃N₄(0001) with 6.0 NH₂ and 6.0 NH per nm²"], "about": "Plane-wave PAW DFT on slabs in the DFT code, with no zero-point terms. A learned potential proposed the structures, r²SCAN+rVV10 converged them, and any other method is a single point on those. This sort of step missed our check against measurements. Against 4 measured apparent activation energies, of silanes with silica's OH and of water with Al–CH₃, with zero-point terms added, r²SCAN+rVV10 was off by 0.27 eV on average (31% of their mean size), and too low in 2. On the same structures the error was 0.26 eV (30%) in HSE06-D3(BJ), 0.28 eV (33%) in rev-vdW-DF2, 0.48 eV (56%) in RPBE. Of 5 differences over 0.3 eV between those cases, r²SCAN+rVV10 had the right sign in 3, and was off by 0.45 eV (55%) on average. One reference was measured in supercritical CO₂, and one is our slope through two measured rates. No barrier of a metal precursor, or on a nitride, was checked. As a rough test of energies, one molecule's ligand exchanges in r²SCAN+rVV10 released this share of a whole cycle's measured heat, which includes the film's condensation: 72% for Al₂O₃. RPBE has no dispersion term, so can put a state that dispersion binds, as it does a large adsorbed molecule, far too high. The methods' agreement is therefore also counted without it. A value “on a cluster” is a hybrid's on the slab, corrected to the named method on a cluster that is cut from it, and so isn't independent of that hybrid's."}, {"for": ["hydroxylated α-Al₂O₃(0001), with 15.3 bridging OH per nm²"], "about": "Plane-wave PAW DFT on slabs in the DFT code, with no zero-point terms. A learned potential proposed the structures, r²SCAN+rVV10 converged them, and any other method is a single point on those. This sort of step missed our check against measurements. Against 4 measured apparent activation energies, of silanes with silica's OH and of water with Al–CH₃, with zero-point terms added, r²SCAN+rVV10 was off by 0.27 eV on average (31% of their mean size), and too low in 2. On the same structures the error was 0.26 eV (30%) in HSE06-D3(BJ), 0.28 eV (33%) in rev-vdW-DF2, 0.48 eV (56%) in RPBE. Of 5 differences over 0.3 eV between those cases, r²SCAN+rVV10 had the right sign in 3, and was off by 0.45 eV (55%) on average. One reference was measured in supercritical CO₂, and one is our slope through two measured rates. No barrier of a metal precursor, or on a nitride, was checked. As a rough test of energies, one molecule's ligand exchanges in r²SCAN+rVV10 released this share of a whole cycle's measured heat, which includes the film's condensation: 72% for Al₂O₃. RPBE has no dispersion term, so can put a state that dispersion binds, as it does a large adsorbed molecule, far too high. The methods' agreement is therefore also counted without it."}], "members": [{"member": "amorphous SiO₂ with 4.1 OH per nm²", "note": "It lies at whichever site of one amorphous patch its own search chose, so a difference from another member can be that of their sites.", "r²SCAN+rVV10": -1.37, "HSE06-D3(BJ)": -1.42, "rev-vdW-DF2": -1.32, "RPBE": -0.79, "ωB97M-V": -1.33}, {"member": "hydroxylated α-Al₂O₃(0001), with 15.3 bridging OH per nm²", "note": "Its own record lists a doubt.", "r²SCAN+rVV10": -1.05, "HSE06-D3(BJ)": -1.17, "rev-vdW-DF2": -0.98, "RPBE": -0.31, "ωB97M-V": -1.08}, {"member": "α-cristobalite SiO₂(101) with 4.9 single silanols per nm²", "r²SCAN+rVV10": -1.21, "CCSD(T) on a cluster": -1.21, "HSE06-D3(BJ)": -1.25, "rev-vdW-DF2": -1.14, "RPBE": -0.77, "ωB97M-V": -1.16}, {"member": "β-Si₃N₄(0001) with 6.0 NH₂ and 6.0 NH per nm²", "r²SCAN+rVV10": -0.44, "CCSD(T) on a cluster": -0.49, "HSE06-D3(BJ)": -0.55, "rev-vdW-DF2": -0.4, "RPBE": -0.06, "ωB97M-V": -0.46}], "agreement": {"margin": 0.03, "all methods but RPBE and CCSD(T) on a cluster": {"on_each_member's_sign": {"agree": 4, "disagree": 0}, "on_each_pair's_order": {"agree": 6, "disagree": 0}}, "all methods": {"on_each_member's_sign": {"agree": 4, "disagree": 0}, "on_each_pair's_order": {"agree": 5, "disagree": 0, "too_close_to_tell": 1}}, "HSE06-D3(BJ) against r²SCAN+rVV10": {"on_each_member's_sign": {"agree": 4, "disagree": 0}, "on_each_pair's_order": {"agree": 6, "disagree": 0}, "mean_difference": -0.08, "mean_absolute_difference_as_percent_of_the_mean_size": 7.9, "mean_absolute_difference_in_changes_between_members_as_percent_of_their_mean_size": 10.2}, "rev-vdW-DF2 against r²SCAN+rVV10": {"on_each_member's_sign": {"agree": 4, "disagree": 0}, "on_each_pair's_order": {"agree": 6, "disagree": 0}, "mean_difference": 0.0575, "mean_absolute_difference_as_percent_of_the_mean_size": 5.7, "mean_absolute_difference_in_changes_between_members_as_percent_of_their_mean_size": 3.7}, "ωB97M-V against r²SCAN+rVV10": {"on_each_member's_sign": {"agree": 4, "disagree": 0}, "on_each_pair's_order": {"agree": 6, "disagree": 0}, "mean_difference": 0.01, "mean_absolute_difference_as_percent_of_the_mean_size": 3.4, "mean_absolute_difference_in_changes_between_members_as_percent_of_their_mean_size": 10.2}, "RPBE against r²SCAN+rVV10": {"on_each_member's_sign": {"agree": 4, "disagree": 0}, "on_each_pair's_order": {"agree": 5, "disagree": 0, "too_close_to_tell": 1}, "mean_difference": 0.535, "mean_absolute_difference_as_percent_of_the_mean_size": 52.6, "mean_absolute_difference_in_changes_between_members_as_percent_of_their_mean_size": 41.4}, "CCSD(T) on a cluster against r²SCAN+rVV10": {"on_each_member's_sign": {"agree": 2, "disagree": 0}, "on_each_pair's_order": {"agree": 1, "disagree": 0}, "mean_difference": -0.025, "mean_absolute_difference_as_percent_of_the_mean_size": 3.0, "mean_absolute_difference_in_changes_between_members_as_percent_of_their_mean_size": 6.5}}}]}